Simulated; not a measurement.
{"material": "β-AlGaO₃/β-Al₀.₂₅Ga₁.₇₅O₃ on β-Ga₂O₃(−201)", "family": "junctions of β-Ga₂O₃'s alloys", "design": {"substrate": "beta-Ga2O3", "face": "-201", "first": "beta-AlGaO3", "second": "beta-Al0.25Ga1.75O3"}, "junction": "β-AlGaO₃/β-Al₀.₂₅Ga₁.₇₅O₃ on β-Ga₂O₃(−201)", "structure": "β-gallia", "substrate": "β-Ga₂O₃", "face": "(−201)", "method": {"program": "dft", "version": "0.2.0 for most permittivities and relaxations of superlattices", "settings": "PAW at 520 eV. Each layer is relaxed in r²SCAN as a strained bulk crystal. Its band edges are those of a dielectric-dependent hybrid, which is PBE0 with its share of exact exchange set once to the inverse of the layer's electronic permittivity in r²SCAN. r²SCAN adds the shifts from a finer k-mesh and from spin–orbit coupling. The potentials at the atoms of an r²SCAN superlattice line up the two layers, whose middles are held while the interfaces relax, and the barriers are the mean of its two interfaces'."}, "check_against_measurements": {"summary": "The barrier for electrons was compared with 10 measured junctions of β-(Al,Ga)₂O₃ on β-Ga₂O₃ (Bhuiyan et al., 2020, 2021 and 2023; Wakabayashi et al., 2018), each a valence offset from photoemission plus measured gaps, with up to 52% Al, which was rounded to eighths. Its mean error was 0.07 eV in a value and 0.12 eV in a change between two junctions, but nine of the ten come from one laboratory and are uncertain by 0.15 to 0.2 eV, and four are on (100), which isn't offered here since its calculated value depends by up to 0.2 eV on where the alloy's cell is cut. The barrier for holes, on which the type of alignment rests, failed its check, and the face's effect, alloys with In or more Al, other substrates and the gaps are unchecked.", "properties": {"barrier for electrons": {"bar": "met", "least_change_taken_as_resolved": "0.2 eV"}}, "failed": {"barrier for holes": "an error in a change of 0.133 eV, against a bar of 0.06 and 0.125 for predicting no change"}}, "warnings": "An alloy is one small ordered cell, the interfaces are undoped, and the atoms don't vibrate. Whether a layer could be grown, or would relax its strain, separate or take another structure, is untested.", "definitions": "The barrier for electrons is the second layer's conduction edge less the first's, and that for holes is the first's valence edge less the second's. Of the four methods, the last is the result, and the only one that the check against measurements speaks of. The substrate only sets the lattice in the plane. Strain is positive under tension, against a lattice that in an alloy is interpolated linearly between calculated ones.", "barriers_from_the_first_layer_into_the_second_eV": {"r²SCAN": {"electrons": -0.605, "holes": 0.039}, "HSE06": {"electrons": -0.565, "holes": 0.019}, "dielectric-dependent hybrid": {"electrons": -0.661, "holes": -0.147}, "that hybrid with spin–orbit coupling": {"electrons": -0.66, "holes": -0.147}}, "calculated_alignment": "straddling (type I)", "layers": [{"material": "β-AlGaO₃", "is_an_ordered_model_of_an_alloy": true, "strains_along_the_cell_vectors_in_the_plane_percent": [1.9, 2.19], "principal_strains_in_the_plane_percent": [1.9, 2.19], "strain_along_the_growth_percent": -1.43, "mean_bonds_A": {"Al–O": 1.955, "Ga–O in tetrahedra": 1.854}, "electronic_permittivity_r2scan": 3.38, "share_of_exact_exchange": 0.296, "orbitals_of_the_edges_r2scan": {"valence": {"O 2p": 0.984, "Ga 3d": 0.009}, "conduction": {"O 2s": 0.307, "O 2p": 0.055, "Al 3s": 0.213, "Ga 4s": 0.422}}, "gap_eV": {"r²SCAN": 3.721, "HSE06": 4.841, "dielectric-dependent hybrid": 6.053, "that hybrid with spin–orbit coupling": 6.054}, "structure_before_relaxing_A": {"symbols": ["O", "O", "O", "O", "O", "O", "O", "O", "O", "O", "O", "O", "Al", "Al", "Al", "Al", "Ga", "Ga", "Ga", "Ga"], "cell": [[14.736743, 0.0, 0.0], [0.0, 3.039, 0.0], [3.330335, 0.0, 4.558076]], "positions": [[3.272139, 0.0, 0.989102], [10.640511, 1.5195, 0.989102], [13.037854, 0.0, 1.002777], [5.669483, 1.5195, 1.002777], [8.191964, 0.0, 1.20789], [15.560335, 1.5195, 1.20789], [9.875115, 0.0, 3.350186], [2.506743, 1.5195, 3.350186], [5.029224, 0.0, 3.555299], [12.397596, 1.5195, 3.555299], [14.794939, 0.0, 3.568973], [7.426567, 1.5195, 3.568973], [5.030475, 0.0, 0.027348], [12.398847, 1.5195, 0.027348], [13.036604, 0.0, 4.530727], [5.668232, 1.5195, 4.530727], [14.692616, 0.0, 1.754859], [7.324244, 1.5195, 1.754859], [3.374463, 0.0, 2.803217], [10.742835, 1.5195, 2.803217]]}, "structure_after_relaxing_A": {"symbols": ["O", "O", "O", "O", "O", "O", "O", "O", "O", "O", "O", "O", "Al", "Al", "Al", "Al", "Ga", "Ga", "Ga", "Ga"], "cell": [[14.736743, 0.0, 0.0], [0.0, 3.039, 0.0], [3.449676, 0.0, 4.547527]], "positions": [[3.325463, -0.0, 0.968839], [10.693835, 1.5195, 0.968839], [13.058429, -0.0, 0.946653], [5.690057, 1.5195, 0.946653], [8.270512, -0.0, 1.162664], [15.638884, 1.5195, 1.162664], [9.915907, -0.0, 3.384862], [2.547535, 1.5195, 3.384862], [5.12799, -0.0, 3.600874], [12.496362, 1.5195, 3.600874], [14.860956, -0.0, 3.578687], [7.492584, 1.5195, 3.578687], [5.008453, -0.0, 0.016292], [12.376825, 1.5195, 0.016292], [13.177966, -0.0, 4.531235], [5.809594, 1.5195, 4.531235], [14.737211, -0.0, 1.708095], [7.368839, 1.5195, 1.708095], [3.449208, -0.0, 2.839431], [10.81758, 1.5195, 2.839431]]}}, {"material": "β-Al₀.₂₅Ga₁.₇₅O₃", "is_an_ordered_model_of_an_alloy": true, "strains_along_the_cell_vectors_in_the_plane_percent": [0.47, 0.53], "principal_strains_in_the_plane_percent": [0.47, 0.53], "strain_along_the_growth_percent": -0.39, "mean_bonds_A": {"Al–O": 1.949, "Ga–O": 1.999, "Ga–O in tetrahedra": 1.846}, "electronic_permittivity_r2scan": 3.67, "share_of_exact_exchange": 0.272, "orbitals_of_the_edges_r2scan": {"valence": {"O 2p": 0.984, "Ga 3d": 0.011}, "conduction": {"O 2s": 0.313, "O 2p": 0.026, "Al 3s": 0.04, "Ga 4s": 0.609, "Ga 4p": 0.011}}, "gap_eV": {"r²SCAN": 3.155, "HSE06": 4.294, "dielectric-dependent hybrid": 5.246, "that hybrid with spin–orbit coupling": 5.247}, "structure_before_relaxing_A": {"symbols": ["O", "O", "O", "O", "O", "O", "O", "O", "O", "O", "O", "O", "Al", "Ga", "Ga", "Ga", "Ga", "Ga", "Ga", "Ga"], "cell": [[14.736743, 0.0, 0.0], [0.0, 3.039, 0.0], [3.402257, 0.0, 4.657351]], "positions": [[3.287746, 0.0, 1.010645], [10.656118, 1.5195, 1.010645], [13.053677, 0.0, 1.024617], [5.685306, 1.5195, 1.024617], [8.211023, 0.0, 1.234198], [15.579395, 1.5195, 1.234198], [9.927978, 0.0, 3.423153], [2.559606, 1.5195, 3.423153], [5.085323, 0.0, 3.632734], [12.453695, 1.5195, 3.632734], [14.851254, 0.0, 3.646706], [7.482883, 1.5195, 3.646706], [5.030906, 0.0, 0.027944], [12.399278, 1.5195, 0.027944], [13.108094, 0.0, 4.629407], [5.739723, 1.5195, 4.629407], [14.720306, 0.0, 1.79308], [7.351934, 1.5195, 1.79308], [3.418695, 0.0, 2.864271], [10.787067, 1.5195, 2.864271]]}, "structure_after_relaxing_A": {"symbols": ["O", "O", "O", "O", "O", "O", "O", "O", "O", "O", "O", "O", "Al", "Ga", "Ga", "Ga", "Ga", "Ga", "Ga", "Ga"], "cell": [[14.736743, 0.0, 0.0], [0.0, 3.039, 0.0], [3.432962, 0.0, 4.652883]], "positions": [[3.368711, 0.0, 0.991434], [10.654506, 1.5195, 1.024085], [13.08203, 0.0, 1.016661], [5.683119, 1.5195, 0.95898], [8.193188, -0.0, 1.232656], [15.615507, 1.5195, 1.220274], [9.892253, -0.0, 3.465422], [2.59702, 1.5195, 3.422], [5.134823, 0.0, 3.61963], [12.437249, 1.5195, 3.636368], [14.863628, -0.0, 3.646356], [7.541167, 1.5195, 3.656634], [5.032664, 0.0, 0.010195], [12.402279, 1.5195, 0.020639], [13.109894, -0.0, 4.644942], [5.801501, 1.5195, 4.635885], [14.74413, 0.0, 1.785835], [7.320147, 1.5195, 1.794078], [3.464988, 0.0, 2.856293], [10.758251, 1.5195, 2.89046]]}}], "superlattice": {"thicknesses_A": {"β-Al₀.₂₅Ga₁.₇₅O₃": 14.0, "β-AlGaO₃": 13.6}, "atoms_held": [1, 4, 7, 10, 13, 16, 19, 22, 25, 28, 31, 34, 37, 40, 43, 46, 49, 52, 55, 58, 61, 64, 67, 70, 73, 76, 79, 82, 85, 88, 91, 94, 97, 100, 103, 106, 109, 112, 115, 118], "structure_before_relaxing_A": {"symbols": ["O", "O", "O", "O", "O", "O", "O", "O", "O", "O", "O", "O", "O", "O", "O", "O", "O", "O", "O", "O", "O", "O", "O", "O", "O", "O", "O", "O", "O", "O", "O", "O", "O", "O", "O", "O", "Al", "Al", "Al", "Ga", "Ga", "Ga", "Ga", "Ga", "Ga", "Ga", "Ga", "Ga", "Ga", "Ga", "Ga", "Ga", "Ga", "Ga", "Ga", "Ga", "Ga", "Ga", "Ga", "Ga", "O", "O", "O", "O", "O", "O", "O", "O", "O", "O", "O", "O", "O", "O", "O", "O", "O", "O", "O", "O", "O", "O", "O", "O", "O", "O", "O", "O", "O", "O", "O", "O", "O", "O", "O", "O", "Al", "Al", "Al", "Al", "Al", "Al", "Al", "Al", "Al", "Al", "Al", "Al", "Ga", "Ga", "Ga", "Ga", "Ga", "Ga", "Ga", "Ga", "Ga", "Ga", "Ga", "Ga"], "cell": [[14.736743, 0.0, 0.0], [0.0, 3.039, 0.0], [5.911171, 0.0, 27.60123]], "positions": [[3.368711, 0.0, 0.991434], [6.801673, 0.0, 5.644317], [10.234635, 0.0, 10.2972], [10.654506, 1.5195, 1.024085], [14.087468, 1.5195, 5.676968], [2.783687, 1.5195, 10.329851], [13.08203, 0.0, 1.016661], [1.778249, 0.0, 5.669544], [5.211211, 0.0, 10.322427], [5.683119, 1.5195, 0.95898], [9.116081, 1.5195, 5.611863], [12.549043, 1.5195, 10.264746], [8.193188, 0.0, 1.232656], [11.62615, 0.0, 5.885539], [15.059112, 0.0, 10.538422], [0.878764, 1.5195, 1.220274], [4.311726, 1.5195, 5.873157], [7.744688, 1.5195, 10.52604], [9.892253, 0.0, 3.465422], [13.325215, 0.0, 8.118305], [16.758177, 0.0, 12.771188], [2.59702, 1.5195, 3.422], [6.029982, 1.5195, 8.074883], [9.462944, 1.5195, 12.727766], [5.134823, 0.0, 3.61963], [8.567785, 0.0, 8.272513], [12.000747, 0.0, 12.925396], [12.437249, 1.5195, 3.636368], [15.870211, 1.5195, 8.289251], [4.56643, 1.5195, 12.942134], [14.863628, 0.0, 3.646356], [3.559847, 0.0, 8.299239], [6.992809, 0.0, 12.952122], [7.541167, 1.5195, 3.656634], [10.974129, 1.5195, 8.309517], [14.407091, 1.5195, 12.9624], [5.032664, 0.0, 0.010195], [8.465626, 0.0, 4.663078], [11.898588, 0.0, 9.315961], [12.402279, 1.5195, 0.020639], [1.098498, 1.5195, 4.673522], [4.53146, 1.5195, 9.326405], [13.109894, 0.0, 4.644942], [16.542856, 0.0, 9.297825], [5.239075, 0.0, 13.950708], [5.801501, 1.5195, 4.635885], [9.234463, 1.5195, 9.288768], [12.667425, 1.5195, 13.941651], [14.74413, 0.0, 1.785835], [3.440349, 0.0, 6.438718], [6.873311, 0.0, 11.091601], [7.320147, 1.5195, 1.794078], [10.753109, 1.5195, 6.446961], [14.186071, 1.5195, 11.099844], [3.464988, 0.0, 2.856293], [6.89795, 0.0, 7.509176], [10.330912, 0.0, 12.162059], [10.758251, 1.5195, 2.89046], [14.191213, 1.5195, 7.543343], [2.887432, 1.5195, 12.196226], [13.624349, 0.0, 14.927488], [17.074025, 0.0, 19.475015], [5.786958, 0.0, 24.022542], [6.255978, 1.5195, 14.927488], [9.705654, 1.5195, 19.475015], [13.15533, 1.5195, 24.022542], [8.620572, 0.0, 14.905302], [12.070248, 0.0, 19.452829], [15.519924, 0.0, 24.000356], [15.988943, 1.5195, 14.905302], [4.701876, 1.5195, 19.452829], [8.151552, 1.5195, 24.000356], [3.832655, 0.0, 15.121313], [7.282331, 0.0, 19.66884], [10.732007, 0.0, 24.216367], [11.201027, 1.5195, 15.121313], [14.650703, 1.5195, 19.66884], [18.100379, 1.5195, 24.216367], [5.47805, 0.0, 17.343511], [8.927726, 0.0, 21.891038], [12.377402, 0.0, 26.438565], [12.846421, 1.5195, 17.343511], [16.296097, 1.5195, 21.891038], [19.745773, 1.5195, 26.438565], [15.426876, 0.0, 17.559523], [18.876552, 0.0, 22.10705], [7.589485, 0.0, 26.654577], [8.058505, 1.5195, 17.559523], [11.508181, 1.5195, 22.10705], [14.957857, 1.5195, 26.654577], [10.423099, 0.0, 17.537336], [13.872775, 0.0, 22.084863], [17.322451, 0.0, 26.63239], [17.79147, 1.5195, 17.537336], [6.504403, 1.5195, 22.084863], [9.954079, 1.5195, 26.63239], [15.307339, 0.0, 13.974941], [4.020272, 0.0, 18.522468], [7.469948, 0.0, 23.069995], [7.938968, 1.5195, 13.974941], [11.388644, 1.5195, 18.522468], [14.83832, 1.5195, 23.069995], [8.740109, 0.0, 18.489884], [12.189785, 0.0, 23.037411], [15.639461, 0.0, 27.584938], [16.10848, 1.5195, 18.489884], [19.558156, 1.5195, 23.037411], [8.271089, 1.5195, 27.584938], [10.299354, 0.0, 15.666744], [13.74903, 0.0, 20.214271], [17.198706, 0.0, 24.761798], [17.667725, 1.5195, 15.666744], [6.380658, 1.5195, 20.214271], [9.830334, 1.5195, 24.761798], [13.748094, 0.0, 16.79808], [17.19777, 0.0, 21.345607], [5.910703, 0.0, 25.893134], [6.379723, 1.5195, 16.79808], [9.829399, 1.5195, 21.345607], [13.279075, 1.5195, 25.893134]]}, "structure_after_relaxing_A": {"symbols": ["O", "O", "O", "O", "O", "O", "O", "O", "O", "O", "O", "O", "O", "O", "O", "O", "O", "O", "O", "O", "O", "O", "O", "O", "O", "O", "O", "O", "O", "O", "O", "O", "O", "O", "O", "O", "Al", "Al", "Al", "Ga", "Ga", "Ga", "Ga", "Ga", "Ga", "Ga", "Ga", "Ga", "Ga", "Ga", "Ga", "Ga", "Ga", "Ga", "Ga", "Ga", "Ga", "Ga", "Ga", "Ga", "O", "O", "O", "O", "O", "O", "O", "O", "O", "O", "O", "O", "O", "O", "O", "O", "O", "O", "O", "O", "O", "O", "O", "O", "O", "O", "O", "O", "O", "O", "O", "O", "O", "O", "O", "O", "Al", "Al", "Al", "Al", "Al", "Al", "Al", "Al", "Al", "Al", "Al", "Al", "Ga", "Ga", "Ga", "Ga", "Ga", "Ga", "Ga", "Ga", "Ga", "Ga", "Ga", "Ga"], "cell": [[14.736743, 0.0, 0.0], [0.0, 3.039, 0.0], [5.911171, 0.0, 27.60123]], "positions": [[3.33439, 0.0, 0.988742], [6.801673, 0.0, 5.644317], [10.227281, 0.0, 10.304322], [10.614826, 1.5195, 1.026629], [14.087468, 1.5195, 5.676968], [2.785324, 1.5195, 10.324918], [13.085183, 0.0, 1.040956], [1.778249, 0.0, 5.669544], [5.209857, 0.0, 10.322161], [5.68865, 1.5195, 0.980481], [9.116081, 1.5195, 5.611863], [12.546102, 1.5195, 10.258831], [8.239822, 0.0, 1.210033], [11.62615, 0.0, 5.885539], [15.060357, 0.0, 10.534114], [0.930442, 1.5195, 1.20198], [4.311726, 1.5195, 5.873157], [7.740823, 1.5195, 10.513847], [9.891075, 0.0, 3.470264], [13.325215, 0.0, 8.118305], [16.767227, 0.0, 12.758937], [2.599148, 1.5195, 3.427862], [6.029982, 1.5195, 8.074883], [9.408741, 1.5195, 12.739767], [5.130398, 0.0, 3.619626], [8.567785, 0.0, 8.272513], [11.97366, 0.0, 12.910657], [12.432293, 1.5195, 3.637817], [15.870211, 1.5195, 8.289251], [4.59417, 1.5195, 12.915127], [14.867791, 0.0, 3.635198], [3.559847, 0.0, 8.299239], [7.041435, 0.0, 12.940828], [7.543763, 1.5195, 3.646572], [10.974129, 1.5195, 8.309517], [14.396476, 1.5195, 12.94473], [5.018188, 0.0, 0.041727], [8.465626, 0.0, 4.663078], [11.895225, 0.0, 9.315703], [12.379942, 1.5195, 0.054563], [1.098498, 1.5195, 4.673522], [4.532095, 1.5195, 9.322249], [13.110053, 0.0, 4.638357], [16.542856, 0.0, 9.297825], [5.281133, 0.0, 13.914587], [5.800078, 1.5195, 4.629214], [9.234463, 1.5195, 9.288768], [12.653108, 1.5195, 13.921645], [14.778357, 0.0, 1.767456], [3.440349, 0.0, 6.438718], [6.875213, 0.0, 11.082787], [7.355721, 1.5195, 1.777681], [10.753109, 1.5195, 6.446961], [14.183348, 1.5195, 11.083024], [3.460536, 0.0, 2.856222], [6.89795, 0.0, 7.509176], [10.289342, 0.0, 12.172422], [10.753501, 1.5195, 2.893205], [14.191213, 1.5195, 7.543343], [2.901439, 1.5195, 12.187115], [13.661406, 0.0, 14.930658], [17.074025, 0.0, 19.475015], [5.793639, 0.0, 24.016496], [6.298771, 1.5195, 14.923217], [9.705654, 1.5195, 19.475015], [13.153366, 1.5195, 24.026811], [8.625923, 0.0, 14.874771], [12.070248, 0.0, 19.452829], [15.52032, 0.0, 24.001284], [15.984091, 1.5195, 14.88275], [4.701876, 1.5195, 19.452829], [8.153817, 1.5195, 24.006463], [3.785038, 0.0, 15.142809], [7.282331, 0.0, 19.66884], [10.730126, 0.0, 24.219667], [11.152944, 1.5195, 15.139516], [14.650703, 1.5195, 19.66884], [18.102791, 1.5195, 24.228108], [5.479522, 0.0, 17.337455], [8.927726, 0.0, 21.891038], [12.365658, 0.0, 26.449203], [12.845948, 1.5195, 17.338622], [16.296097, 1.5195, 21.891038], [19.802435, 1.5195, 26.427411], [15.431768, 0.0, 17.560315], [18.876552, 0.0, 22.10705], [7.615255, 0.0, 26.672967], [8.063457, 1.5195, 17.557158], [11.508181, 1.5195, 22.10705], [14.924641, 1.5195, 26.684425], [10.420559, 0.0, 17.547288], [13.872775, 0.0, 22.084863], [17.270765, 0.0, 26.643461], [17.788862, 1.5195, 17.547291], [6.504403, 1.5195, 22.084863], [9.964634, 1.5195, 26.649597], [15.32198, 0.0, 13.943001], [4.020272, 0.0, 18.522468], [7.472977, 0.0, 23.069553], [7.964457, 1.5195, 13.939836], [11.388644, 1.5195, 18.522468], [14.838321, 1.5195, 23.074175], [8.740765, 0.0, 18.496084], [12.189785, 0.0, 23.037411], [15.594677, 0.0, 27.620761], [16.110319, 1.5195, 18.497023], [19.558156, 1.5195, 23.037411], [8.287961, 1.5195, 27.605504], [10.268798, 0.0, 15.683946], [13.74903, 0.0, 20.214271], [17.195849, 0.0, 24.771736], [17.632352, 1.5195, 15.682512], [6.380658, 1.5195, 20.214271], [9.833134, 1.5195, 24.778107], [13.753476, 0.0, 16.798494], [17.19777, 0.0, 21.345607], [5.953836, 0.0, 25.88332], [6.384432, 1.5195, 16.793273], [9.829399, 1.5195, 21.345607], [13.262466, 1.5195, 25.901703]]}}, "run_times": ["r²SCAN relaxation of a strained layer in the DFT code, 2 runs (20 atoms): 27 to 32 s each on 16 vCPUs (AMD EPYC).", "r²SCAN bands and permittivity of a strained layer in the DFT code, 2 runs (20 atoms): 119 to 239 s each on 16 vCPUs (AMD EPYC).", "r²SCAN, HSE06, dielectric-dependent hybrid and spin–orbit levels of a strained layer in the DFT code, 2 runs (20 atoms): 31 to 39 s each on 16 vCPUs (AMD EPYC).", "r²SCAN relaxation of the superlattice (120 atoms): 47 s on 16 vCPUs (AMD EPYC)."]}